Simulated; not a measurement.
{"formula": "ScCr3O9", "space_group": "Cc", "property": "orbital make-up of the electronic states", "method": {"name": "r²SCAN+U (U = 1 eV on Cr), with Löwdin's projections of the states", "program": "our DFT code", "known_error": "In our tests on eleven compounds of Cr to Ni, VASP's U, which acts on other orbitals than our DFT code's, gave the d states 1 to 9 points more of the valence edge, in one made the lowest empty state another band's, and moved the d states' centre up by up to 0.4 eV and the anion's p down by up to 0.6 in the five where those were compared, while another choice of orbitals often changes a share by 10 to 60% of itself."}, "notes": ["Our DFT code projects the states on free atoms' orbitals, made orthogonal by Löwdin's method, and our own script averages over energy, so counts and shares are approximate.", "A shell's centre is the mean energy of the middle 80% of its filled states, over all its element's atoms, and its marks are the means around their 10% and 90% points. Its count includes its share of the bonds, so a formally empty shell has one too.", "What a shell has below the lowest energy that is counted, as in the 2s bands of N, O and F, is left out, so its count can be short.", "Energies are from the valence-band top, and states are counted down to −12 eV. A shell may have gaps between its marks, so its centre is a mean and needn't be a level. Weight in a distant band can pull a mark far out, and the centre too.", "The U lowers the filled states of the shell that it acts on and raises the empty ones, so these figures depend on its size.", "The shares of the highest filled and the lowest empty state are means over any states that are degenerate with them. Those within 0.3 eV can differ, since a flatter band nearby can outweigh that state.", "The rest of the states lies in shells that aren't named, such as most elements' outer s, or in no orbital, as between the atoms. Most metals' empty p shells aren't projected on, so their neighbours' counts and shares take in part of that weight.", "The d shell of Sc is wide enough to take in part of the neighbours' states, so its weight in the filled states can be too high.", "The remaining notes are on the crystal's structure and ground state.", "r²SCAN+U can choose the wrong magnetic order, or give one to a crystal that really has none."], "caution": "The crystal's structure or ground state is in some doubt; see the notes after the results.", "values": {"filled_shells": {"Sc 3d": {"electrons_per_atom": 1.1, "centre_eV": -4.41, "lower_mark_eV": -5.6, "upper_mark_eV": -2.1}, "Cr 3d": {"electrons_per_atom": 3.9, "centre_eV": -4.71, "lower_mark_eV": -6.2, "upper_mark_eV": -0.9}, "O 2p": {"electrons_per_atom": 4.7, "centre_eV": -3.91, "lower_mark_eV": -5.9, "upper_mark_eV": -2.1}}, "shares_within_0.3_eV_of_the_valence_band_top_percent": {"Cr 3d": 51, "O 2p": 43, "Sc 3d": 2, "the rest": 4}, "shares_within_0.3_eV_of_the_conduction_band_bottom_percent": {"Cr 3d": 54, "O 2p": 37, "Sc 3d": 4, "the rest": 5}, "shares_of_the_highest_filled_state_percent": {"Cr 3d": 49, "O 2p": 45, "Sc 3d": 1, "the rest": 5}, "shares_of_the_lowest_empty_state_percent": {"Cr 3d": 55, "O 2p": 35, "Sc 3d": 6, "the rest": 4}}, "structure": {"cell": {"a": 14.188, "b": 7.059, "c": 10.241, "beta": 125.8}, "sites": [["Sc", "4a", 0, 0.2409, 0], ["Cr", "4a", 0.1344, 0.413, 0.8238], ["Cr", "4a", 0.2569, 0.0425, 0.7601], ["Cr", "4a", 0.364, 0.4008, 0.679], ["O", "4a", 0.0284, 0.3427, 0.8342], ["O", "4a", 0.0975, 0.4546, 0.1687], ["O", "4a", 0.1441, 0.0636, 0.1027], ["O", "4a", 0.232, 0.4622, 0.4986], ["O", "4a", 0.2108, 0.2138, 0.833], ["O", "4a", 0.3322, 0.1685, 0.7034], ["O", "4a", 0.3514, 0.0993, 0.4076], ["O", "4a", 0.3888, 0.468, 0.3267], ["O", "4a", 0.4676, 0.3928, 0.6539]], "relaxed_in": "r²SCAN+U (U = 1 eV on Cr)", "starting_structure": "a calculated one from the Alexandria database"}, "ground_state": {"method": "r²SCAN+U", "program": "our DFT code", "energy_above_hull_meV_per_atom": 129, "magnetic_order": "antiferromagnetic", "kind_of_order_is_decided_in_this_method": false}, "notes_on_the_results": {"notes": ["The remaining notes are on the crystal's structure and ground state.", "The magnetic order is undecided, since the lowest states are too close to rank with confidence.", "The gap depends on the order: in r²SCAN+U and on the same k-points, another state, with a net moment of 3.0 μB per formula unit, has a gap that is 0.22 eV narrower.", "The electrons with a U may settle in several states, and this is the lowest that a search found in this cell.", "In our tests on oxides of tetravalent or pentavalent Cr, so narrow a gap in r²SCAN with a U was typically a quarter of HSE06's. So it may be several times too narrow, though the only one that we could set against measurement was too wide."]}, "run_times": {"this_property": ["Our DFT code, r²SCAN+U single point with density of states (26 atoms, 5×5×5 k-mesh, 9×9×9 k-mesh for the density of states, spin-polarised): 6.2 min on 16 vCPUs (AMD EPYC)."]}}